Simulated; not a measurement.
{"formula": "K2Ca3Si3O10", "space_group": "P-1", "property": "Bader charges", "method": {"name": "r²SCAN, with Bader's analysis of the density", "program": "our DFT code", "known_error": "In our tests on over 100 crystals, our DFT code's and VASP's mean charges of an element differed by 0.01 e in the median, and by about 0.3 e at most, in perchlorates, where our DFT code's match a calculation with all the electrons."}, "notes": ["Sites are numbered by element in the order of the structure's list, and are given only where an element's atoms differ by 0.05 e or more.", "A Bader charge is not an oxidation state: in a salt it's usually smaller, and in an alloy it also counts how the atoms share the space.", "Our own script averages the atoms' charges, and gives any maximum of the density on a bond between two like atoms of a non-metal or metalloid to those atoms.", "The remaining notes are on the crystal's structure and ground state.", "The gap in r²SCAN is typically 20 to 30% too narrow, by our tests."], "structure": {"cell": {"a": 5.665, "b": 7.39, "c": 11.895, "alpha": 85.73, "beta": 80.53, "gamma": 88.41}, "sites": [["K", "2i", 0.1687, 0.4411, 0.3507], ["K", "2i", 0.2787, 0.5401, 0.875], ["Ca", "2i", 0.1726, 0.9713, 0.3609], ["Ca", "2i", 0.2093, 0.7447, 0.1251], ["Ca", "2i", 0.2696, 0.0039, 0.8427], ["Si", "2i", 0.2468, 0.2291, 0.0796], ["Si", "2i", 0.3406, 0.313, 0.6498], ["Si", "2i", 0.362, 0.7548, 0.59], ["O", "2i", 0.0812, 0.2386, 0.7043], ["O", "2i", 0.1068, 0.2164, 0.9697], ["O", "2i", 0.12, 0.8316, 0.5499], ["O", "2i", 0.1294, 0.07, 0.1751], ["O", "2i", 0.2123, 0.4333, 0.125], ["O", "2i", 0.3247, 0.537, 0.6356], ["O", "2i", 0.4198, 0.2457, 0.5208], ["O", "2i", 0.4647, 0.8537, 0.6862], ["O", "2i", 0.4641, 0.7504, 0.2693], ["O", "2i", 0.4666, 0.8113, 0.9604]], "relaxed_in": "r²SCAN", "starting_structure": "a measured one from the Crystallography Open Database"}, "values": {"mean_charges_e": {"K": 0.84, "Ca": 1.62, "Si": 3.31, "O": -1.65}, "charges_of_unlike_sites_e": {"O1": -1.63, "O2": -1.63, "O3": -1.63, "O4": -1.63, "O5": -1.63, "O6": -1.71, "O7": -1.71, "O8": -1.63, "O9": -1.64, "O10": -1.63}, "mean_basin_volumes_Å3": {"K": 18.1, "Ca": 12.0, "Si": 2.8, "O": 16.4}}, "ground_state": {"method": "r²SCAN", "program": "our DFT code", "energy_above_hull_meV_per_atom": 0, "magnetic_order": "none"}, "run_times": {"this_property": ["Our DFT code, r²SCAN single point with Bader charges (36 atoms, 96 k-points): 33 s on 16 vCPUs (AMD EPYC)."]}}